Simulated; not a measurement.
{"formula": "KNa2NiO2", "space_group": "I4/mmm", "property": "magnetic ordering temperature, exchange couplings and magnons", "method": {"name": "r²SCAN fit to collinear orders' energies, with a classical Monte Carlo", "program": "The DFT code and UppASD 6.0.2", "known_error": "On insulators in our tests, it came within a quarter of the measured ordering temperature for 8 of 17, and was mostly too high."}, "notes": ["These values belong to the calculated collinear order, which may well not be the real one, and another order would have others.", "The couplings are from the energies of collinear orders, with the relaxed crystal held. 18 runs were made, in cells of up to 24 atoms. The k-meshes have 48 to 128 points. The order's distortion, which is averaged out of the structure, is left out of these runs too. It lowers the calculated order, so the model can understate that order's stability and its ordering temperature.", "The Curie–Weiss temperature is much rougher than an ordering temperature, and can have the wrong sign where couplings compete.", "With the same couplings, quantum spins S would have mean-field and Curie–Weiss temperatures (S + 1)/S times as large as these classical ones.", "For Cr, Mn, Fe and Ni, r²SCAN's couplings are about 1.2 to 2.2 times too strong (judging by Alaei et al., arXiv:2504.15764). Classical spins order too low, which partly hides that in the temperature.", "The remaining notes are on the crystal's structure and ground state.", "r²SCAN can choose the wrong magnetic order, or give one to a crystal that really has none."], "caution": "Some of these results are doubtful; see the notes after them.", "values": {"neel_temperature_K": null}, "structure": {"cell": {"a": 4.621, "c": 9.083}, "sites": [["K", "2a", 0, 0, 0], ["Na", "4d", 0, 0.5, 0.25], ["Ni", "2b", 0, 0, 0.5], ["O", "4e", 0, 0, 0.3069]], "relaxed_in": "r²SCAN", "starting_structure": "a calculated one from the Materials Cloud three-dimensional crystals database, as copied in the data set Massive Atomic Diversity"}, "ground_state": {"method": "r²SCAN", "program": "dft", "energy_above_hull_meV_per_atom": 18, "magnetic_order": "antiferromagnetic", "kind_of_order_is_decided_in_this_method": false}, "notes_on_the_results": {"notes": ["Those differ slightly, which adds to the error of any difference between the runs, and can by itself fail a check.", "The fit is too poor for any of the figures below to be given as a value. Such a misfit comes from couplings of more than two spins, from orbitals that are filled differently in different orders, or from longer couplings than could be fitted.", "They are fitted to E = −Σ J e·e over pairs of unit vectors, so a positive J favours parallel spins. There are 6 couplings, out to 9.2 Å, which take in those of longer bonds. Of the couplings, 4 are too small to tell from none, and taken as none. The fit misses the energies by 6.2 meV per spin, where those energies span 36 meV per spin. The spins are Ni 1.0 μB, by the orders' net moments.", "The chief couplings in meV, each with the first atom's number of such neighbours and how their spins lie: Ni–Ni −4.03 (4 at 6.54 Å, opposed), +1.49 (16 at 8.60 Å, half opposed).", "All of one atom's couplings add up to: Ni +16.1 meV. In such a sum each counts as positive where it favours this order. In the model, parallel spins lie 4.2 meV per spin above this order, with the structure held.", "Cooled in UppASD, the model ends in a spiral or canted state, 1.6 meV per spin below this order. That gain is 16.5% of the cooled state's energy. In that state the Ni–Ni pairs at 8.60 Å that are opposed in this order have a mean cosine of +0.20, and the Ni–Ni pairs at 8.60 Å that are parallel in this order have a mean cosine of +0.24. The gain is under twice what the fit misses its own energies by, so it doesn't show which state is really lower.", "In a classical Monte Carlo (UppASD) the cooled state orders at 45 K, against 74 K in mean field. That state isn't the collinear order that was calculated. The Curie–Weiss temperature is +30 K for these classical spins.", "The remaining notes are on the crystal's structure and ground state.", "The magnetic order is undecided, since the lowest states are too close to rank with confidence.", "The gap depends on the order: in r²SCAN and on the same k-points, another state, with a net moment of 1.0 μB per formula unit, has a gap that is 0.10 eV narrower.", "In its magnetic order, a distortion shifts atoms by up to 0.03 Å, which is averaged out in the structure that is given.", "Without a U, the gap in r²SCAN of a compound with moments on an open d shell can be several times too narrow."]}, "run_times": {"this_property": ["r²SCAN single point, 4 runs (12 atoms, spin-polarised): from 11 s (120 k-points) to 21 s (128 k-points) on 4 vCPUs, summing to 71 s.", "r²SCAN single point, 8 runs (24 atoms, spin-polarised): from 8 s (72 k-points) to 20 s (60 k-points) on 16 vCPUs, summing to 1.8 min.", "r²SCAN single point, 4 runs (spin-polarised): from 8 s (12 atoms, 100 k-points) to 84 s (24 atoms, 50 k-points) on 4 vCPUs, summing to 2.8 min.", "r²SCAN single point, 2 runs (24 atoms, 75 k-points, spin-polarised): 13 to 16 s each on 16 vCPUs (AMD EPYC).", "UppASD, classical Heisenberg Monte Carlo temperature scan with the model's ground state (2 spins and 20 couplings per cell, supercells of some thousands of spins): 53 s on 16 vCPUs (AMD EPYC).", "Together these used 66 vCPU-minutes."]}}